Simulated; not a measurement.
{"formula": "Ti6GaSb", "space_group": "Pm-3", "property": "Mössbauer parameters", "of": {"nucleus": "121Sb"}, "method": {"name": "r²SCAN", "program": "dft", "known_error": "In our tests its isomer shifts missed 16 measured ones by 0.5 mm/s on average, and its quadrupole couplings missed 83 measured ones of various elements, three of them Sb's, by 10% in the median."}, "notes": ["The parameters are for atoms at rest. Velocities are for the γ ray of 37.13 keV. The coupling is eQVzz, for the ground level's tabulated quadrupole moment Q of −543 mb (Stone, IAEA, INDC(NDS)-0833, 2021).", "The hyperfine field rests on the calculated magnetic order, leaves out its orbital and dipolar parts, and isn't given as a value. At Sb in Pd₂MnSb it was 15% too large (Phys. Rev. C 13, OSTI 7362589).", "The isomer shift is against InSb, from the density at the nucleus by a straight line that is fitted to the measured shifts of 16 sites. In our tests that line put InSb itself at +0.47 mm/s, and not at zero. How well it ranks similar crystals hasn't been tested.", "Spin–orbit coupling is left out, which can move the gradients at and beside Sb. In our tests it moved some heavy elements' by next to nothing, and Bi's in Bi₂Se₃ by over half.", "The gradients are those of the magnetic state, whose order, uneven filling of the orbitals or slight distortion can give a site a gradient or an asymmetry that the structure's symmetry forbids.", "The remaining notes are on the crystal's structure and ground state.", "r²SCAN can give a metal moments that are too large, or that the real one lacks, and can choose the wrong order."], "caution": "The crystal's structure or ground state is in some doubt; see the notes after the results.", "structure": {"cell": {"a": 5.147}, "sites": [["Ti", "6f", 0.2444, 0, 0.5], ["Ga", "1a", 0, 0, 0], ["Sb", "1b", 0.5, 0.5, 0.5]], "relaxed_in": "r²SCAN", "starting_structure": "a calculated one from the Open Quantum Materials Database"}, "values": {"sites": {"Sb": {"isomer_shift_mm_per_s": 2.85, "quadrupole_coupling_mm_per_s": 0.14, "Vzz_1e21_V_per_m2": -0.32, "asymmetry": 0.03, "Vzz_axis": "along ⟨100⟩", "contact_hyperfine_field_T": null}}}, "ground_state": {"method": "r²SCAN", "program": "dft", "energy_above_hull_meV_per_atom": 18, "magnetic_order": "antiferromagnetic"}, "notes_on_the_results": {"notes": ["At Sb the calculation gives a contact hyperfine field of zero.", "By Löwdin's projections, Sb's valence shell holds 1.49 s and 3.90 p electrons, of which the p orbital along the axis of Vzz holds 1.30 electrons, and the two across it 1.30 each on average. These counts move charge from anions to cations, so they compare only between sites with like neighbours, and to about 0.03 electron. In our tests an imbalance of under 0.2 electron followed the gradient poorly. In a few test crystals an s electron was worth about −19 mm/s of shift, and a p electron +1.", "The structure's symmetry would allow no gradient at Sb, but the magnetic order, or a distortion too slight to be shown, breaks that symmetry.", "The remaining notes are on the crystal's structure and ground state.", "In its magnetic order, a distortion strains the crystal by up to 0.4%, which is averaged out in the structure that is given."]}, "run_times": {"this_property": ["r²SCAN single point with electric field gradients, 2 runs (16 atoms, spin-polarised): 38 s (320 k-points) and 82 s (700 k-points) on 16 vCPUs (AMD EPYC).", "r²SCAN single point (16 atoms, 432 k-points, spin-polarised): 64 s on 16 vCPUs (AMD EPYC).", "Together these used 49 vCPU-minutes."]}}